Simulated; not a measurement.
{"formula": "Sc2WH6", "space_group": "Fm-3m", "property": "band gap", "method": {"name": "HSE06, without phonons or spin–orbit coupling, but for the values that name the coupling", "program": "dft", "known_error": "In our tests on 150 semiconductors to which it gave 1 to 4 eV, HSE06 missed the measured gap by 0.3 eV on average, and was up to about 1 eV too narrow in ionic ones."}, "notes": ["The change that spin–orbit coupling makes to the gap is from HSE06 made self-consistent with it."], "values": {"band_gap_eV": 1.52, "gap_type": "indirect", "valence_top_at": "W", "conduction_bottom_at": "X", "least_direct_gap_eV": 1.58, "least_direct_gap_at": "X", "band_gap_with_spin_orbit_eV": 1.48, "gap_type_with_spin_orbit": "direct, or nearly so", "least_direct_gap_with_spin_orbit_eV": 1.48}, "structure": {"cell": {"a": 6.796}, "sites": [["Sc", "8c", 0.25, 0.25, 0.25], ["W", "4a", 0, 0, 0], ["H", "24e", 0.2648, 0, 0]], "relaxed_in": "r²SCAN", "starting_structure": "a calculated one from the Alexandria database"}, "ground_state": {"method": "r²SCAN", "program": "dft", "energy_above_hull_meV_per_atom": 78, "band_gap_eV": 1.04, "band_gap_with_spin_orbit_eV": 1.02, "magnetic_order": "none"}, "run_times": {"this_property": ["HSE06 single point with band energies (9 atoms, 6×6×6 k-mesh, bands at 1 k-point): 12 s on 16 vCPUs (Intel Xeon).", "HSE06 single point (9 atoms, 4×4×4 k-mesh): 7 s on 16 vCPUs (Intel Xeon).", "HSE06+SOC single point (9 atoms, 4×4×4 k-mesh): 24 s on 16 vCPUs (Intel Xeon).", "Together these used 11 vCPU-minutes."]}}